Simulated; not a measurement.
{"formula": "As2Se3", "space_group": "C2/m", "property": "a dopant's or impurity's charge states, levels and formation energy", "of": {"defect": "Gd on As's site", "site": ["As", "4i", 0.2954, 0, 0.8623]}, "series": ["Guests on As's site in As2Se3 (C2/m)", "Gd on As's site in different crystals"], "results": {"r²SCAN+rVV10": {"method": {"name": "r²SCAN+rVV10 supercell at one k-point, searched from several starting structures in PBEsol, corrected for its size, and set against HSE06's band edges, with the energies of the states that are stable or nearly so from a larger supercell of 100 atoms at four k-points, with the 4f electrons of Gd held in the core, as many as Gd³⁺ has", "program": "VASP 6.6.1 for the supercells and the alignment of the band edges, and our DFT code for the host's permittivities, gap in HSE06 and competing phases, with our own scripts for the search, the relaxations and the size correction", "known_error": "As it's run here, against 16 measured levels of s and p elements on a site (12 in Si or Ge), this method was 0.09 eV off on average, or 7% of the gap (34% at worst), where guessing mid-gap is 31% off. That passed our mark. It gave no value for 2 more. For impurities of all sorts it missed our pass mark in Ge, since it lacked over a fifth of the levels and it often mistook the change from one guest to another: 29 levels were 24% of the gap off on average, and mostly too high. The tests of the method as it's run here weren't blind: the calculation, and our rules for which values count, were refined after results on those cases had been seen, though nothing was fitted to them. Any level at which the 4f shell of Gd gains or loses an electron is missing, and so is any charge that needs one. Formation energies were checked only for 8 interstitial 3d metals in Si, and were 0.43 eV (16%) from measured ones on average, and mostly too low.", "formation_energies": "They are VASP's, all raised by 0.04 eV, which is our DFT code's difference from it on single points at a charge of 0, each with its own elements. That is because VASP's PAW files here are lighter."}, "values": {"host_band_gap_in_HSE06_eV": 1.06, "stable_charges": [0], "further_charges_may_be_stable": true, "transition_levels": [], "formation_energy_with_fermi_level_at_valence_band_top_eV": {"+2": -4.07, "0": -4.65}, "formation_energy_with_fermi_level_in_mid_gap_eV": -4.65, "growth_for_these_energies": {"chemical_potentials_from_elements_at_0_K_eV": {"Gd": 0.0, "As": 0.0}}}, "bader_charges": {"method": "Bader's partition of r²SCAN+rVV10's density in our DFT code, on VASP's structures and spins, in units of e. They are usually much smaller than formal charges.", "by_the_cell's_charge": {"0": {"guest": 1.81, "atom_that_it_replaces": 0.66, "nearest_neighbours": [{"element": "Se", "count": 6, "mean_charge": -0.59, "in_the_perfect_crystal": -0.4}]}, "−2": {"guest": 1.77, "atom_that_it_replaces": 0.66, "nearest_neighbours": [{"element": "Se", "count": 6, "mean_charge": -0.65, "in_the_perfect_crystal": -0.4}]}}}, "second_code": {"method": "Our DFT code repeated the stable states in r²SCAN+rVV10 as single points on VASP's structures and spins, with its own PAW files and its own energies of the elements. It then searched each for a lower electronic state, with the spin free and the atoms held. The structures, the band edges, any change in a larger supercell and any hydrogen-like estimate are taken from the first calculation, so those aren't checked.", "formation_energy_from_the_elements_in_mid_gap": {"VASP_eV": -4.69, "dft_eV": -4.65, "difference_as_percent": 0.8}, "search_by_charge": {"0": "It found no state more than 0.05 eV lower.", "−2": "It found no state more than 0.05 eV lower."}}}, "HSE06": {"method": {"name": "HSE06 supercell at one k-point, with the atoms relaxed from where r²SCAN+rVV10 left them after a search in PBEsol, and corrected for its size, with r²SCAN+rVV10's changes of energy in a larger supercell of 100 atoms at four k-points, with the 4f electrons of Gd held in the core, as many as Gd³⁺ has", "program": "Our DFT code, after the semilocal runs in VASP 6.6.1, with our own scripts for the search, the relaxations and the size correction", "known_error": "As it's run here, against 18 measured levels of s and p elements on a site (13 in Si or Ge), this method was 0.08 eV off on average, or 9% of the gap (36% at worst), and mostly too high, where guessing mid-gap is 32% off. That passed our mark. For impurities of all sorts it missed our pass mark in Ge, since it lacked over a fifth of the levels and it often mistook the change from one guest to another: 30 levels were 24% of the gap off on average, and mostly too high. The tests of the method as it's run here weren't blind: the calculation, and our rules for which values count, were refined after results on those cases had been seen, though nothing was fitted to them. Any level at which the 4f shell of Gd gains or loses an electron is missing, and so is any charge that needs one."}, "values": {"host_band_gap_eV": 1.02, "stable_charges": null, "transition_levels": [{"charges": "0/-2", "above_valence_band_eV": null, "below_conduction_band_eV": null}]}}, "DD-RSH-CAM": {"method": {"name": "DD-RSH-CAM supercell at one k-point, with the atoms relaxed from where r²SCAN+rVV10 left them after a search in PBEsol, and corrected for its size, with r²SCAN+rVV10's changes of energy in a larger supercell of 100 atoms at four k-points, with the 4f electrons of Gd held in the core, as many as Gd³⁺ has", "program": "Our DFT code, after the semilocal runs in VASP 6.6.1, with our own scripts for the search, the relaxations and the size correction", "known_error": "As it's run here, against 16 measured levels of s and p elements on a site (13 in Si or Ge), this method was 0.10 eV off on average, or 10% of the gap (42% at worst), and mostly too high, where guessing mid-gap is 31% off. That passed our mark. It gave no value for 2 more. For impurities of all sorts it missed our pass mark in Ge, since it lacked over a fifth of the levels and it often mistook the change from one guest to another: 30 levels were 23% of the gap off on average, and mostly too high. The tests of the method as it's run here weren't blind: the calculation, and our rules for which values count, were refined after results on those cases had been seen, though nothing was fitted to them. Any level at which the 4f shell of Gd gains or loses an electron is missing, and so is any charge that needs one."}, "values": {"host_band_gap_eV": 0.94, "stable_charges": null, "transition_levels": [{"charges": "0/-2", "above_valence_band_eV": null, "below_conduction_band_eV": null}]}}}, "agreement": "This defect has settled charges or levels only in r²SCAN+rVV10, so no other functional confirms them.", "formation_energy_from_the_elements_in_mid_gap": {"about": "The guest comes from its element at 0 K, and any atom that it replaces returns to its own, so no compound limits their chemical potentials. The Fermi level is in the middle of HSE06's gap, and each method has its own lowest charge there. The elements have r²SCAN's structures and magnetic orders in each method, but for weak moments and moves worth under 0.05 eV, and any change that r²SCAN found in a larger supercell is added in each. Unless it's noted otherwise, the r²SCAN and rev-vdW-DF2 values are VASP's, shifted by our DFT code's difference from it on single points in r²SCAN. The HSE06 value comes from the same code and supercells as its levels, with no dispersion forces. The rev-vdW-DF2 value comes from single points in VASP on r²SCAN's structures and spins, at each charge within 0.5 eV of the lowest in r²SCAN. HSE06's and rev-vdW-DF2's formation energies haven't been checked against measurements. The 4f electrons of Gd are held in the core, in the metal too, which may move all these values alike by some tenths of an eV.", "r²SCAN+rVV10": {"program": "VASP, shifted towards our DFT code", "charge": 0, "energy_eV": -4.65}, "HSE06": {"no_value": "It isn't settled in this method."}, "rev-vdW-DF2": {"program": "VASP, shifted towards our DFT code", "charge": 0, "energy_eV": -3.93}, "agreement": {"on_the_sign": "they agree", "spread_eV": 0.72, "spread_as_percent_of_the_mean_size": 17}}, "explaining_quantities": {"about": "These are for the first supercell, and the charges that came out stable, except those whose energy is only an estimate. Each functional relaxes from the last one's structure, and stops once it's predicted to gain under 8 meV more (16 in r²SCAN, after its first step), so distances may be a few hundredths of an Å off its own minimum, or still the last one's. One k-point can split bonds that should be equal, by as much as 6% for a soft centre in a narrow gap, and so a splitting of that size doesn't show a real distortion. A guest's move off its site may be false too. Orbitals are Kohn–Sham ones at the supercell's one k-point, which misses the band edges, and count from that functional's own valence-band top with no correction for the cell's charge, so they aren't transition levels. The nearest atoms needn't all be bonded.", "host_band_edges_on_r²SCAN+rVV10's_structure_with_the_mean_potentials_aligned": {"r²SCAN+rVV10": {"valence_band_top_eV": 0.0, "conduction_band_bottom_eV": 0.74}, "HSE06": {"valence_band_top_eV": -0.15, "conduction_band_bottom_eV": 0.91}}, "host_static_permittivity_in_r²SCAN_principal_values": [13.2, 77.5, 100.7], "r²SCAN+rVV10": {"moments_and_shares": "within VASP's atomic spheres", "nearest_atoms_of_the_replaced_atom_Å": {"Se": [2.53, 2.61, 2.61, 2.76, 2.76, 2.83]}, "by_charge": {"0": {"nearest_atoms_Å": {"Se": [2.83, 2.83, 2.84, 2.86, 2.87, 2.87]}, "guest_off_its_site_Å": 0.2, "largest_move_of_a_host_atom_Å": 0.31, "the_cell's_moment_μB": 0, "highest_filled_orbital": {"eV": -0.18, "percent_on_the_guest": 1}, "lowest_empty_orbital": {"eV": 1.0, "percent_on_the_guest": 1}}, "-2": {"is_settled": false, "nearest_atoms_Å": {"Se": [2.79, 2.82, 2.83, 2.84, 2.85, 2.88]}, "guest_off_its_site_Å": 0.2, "largest_move_of_a_host_atom_Å": 0.82, "the_cell's_moment_μB": 0, "highest_filled_orbital": {"eV": 0.19, "percent_on_the_guest": 2}, "lowest_empty_orbital": {"eV": 1.06, "percent_on_the_guest": 1}}}}, "HSE06": {"moments_and_shares": "Hirshfeld's and Voronoi's, in our DFT code", "nearest_atoms_of_the_replaced_atom_Å": {"Se": [2.51, 2.6, 2.6, 2.76, 2.76, 2.83]}, "by_charge": {"0": {"is_settled": false, "nearest_atoms_Å": {"Se": [2.83, 2.85, 2.85, 2.85, 2.85, 2.85]}, "guest_off_its_site_Å": 0.21, "largest_move_of_a_host_atom_Å": 0.32, "the_cell's_moment_μB": 0, "highest_filled_orbital": {"eV": -0.2, "percent_on_the_guest": 1}, "lowest_empty_orbital": {"eV": 1.37, "percent_on_the_guest": 1}}, "-2": {"is_settled": false, "nearest_atoms_Å": {"Se": [2.83, 2.83, 2.84, 2.85, 2.86, 2.86]}, "guest_off_its_site_Å": 0.3, "largest_move_of_a_host_atom_Å": 0.94, "the_cell's_moment_μB": 0, "highest_filled_orbital": {"eV": 0.04, "percent_on_the_guest": 1}, "lowest_empty_orbital": {"eV": 1.47, "percent_on_the_guest": 1}}}}, "DD-RSH-CAM": {"moments_and_shares": "Hirshfeld's and Voronoi's, in our DFT code", "nearest_atoms_of_the_replaced_atom_Å": {"Se": [2.52, 2.6, 2.6, 2.76, 2.76, 2.82]}, "by_charge": {"0": {"is_settled": false, "nearest_atoms_Å": {"Se": [2.83, 2.85, 2.85, 2.85, 2.87, 2.87]}, "guest_off_its_site_Å": 0.21, "largest_move_of_a_host_atom_Å": 0.33, "the_cell's_moment_μB": 0, "highest_filled_orbital": {"eV": -0.19, "percent_on_the_guest": 1}, "lowest_empty_orbital": {"eV": 1.28, "percent_on_the_guest": 1}}, "-2": {"is_settled": false, "nearest_atoms_Å": {"Se": [2.82, 2.84, 2.84, 2.85, 2.86, 2.87]}, "guest_off_its_site_Å": 0.22, "largest_move_of_a_host_atom_Å": 0.85, "the_cell's_moment_μB": 0, "highest_filled_orbital": {"eV": 0.14, "percent_on_the_guest": 1}, "lowest_empty_orbital": {"eV": 1.33, "percent_on_the_guest": 1}}}}}, "structure": {"host": {"relaxed_in": "r²SCAN+rVV10", "relaxed_by": "our DFT code", "cell": {"a": 13.681, "b": 3.733, "c": 9.505, "beta": 94.74}, "sites": [["As", "4i", 0.1153, 0, 0.4327], ["As", "4i", 0.2954, 0, 0.8623], ["Se", "4i", 0.131, 0, 0.966], ["Se", "4i", 0.2728, 0, 0.3345], ["Se", "4i", 0.4666, 0, 0.7111]], "starting_structure": "a measured one from the Crystallography Open Database"}, "defect_in_r²SCAN+rVV10": {"supercell_vectors_Å": [[-0.808, 0.0, 9.471], [6.841, -9.333, 0.016], [6.841, 9.333, 0.016]], "the_16_nearest_atoms_from_the_guest_by_charge_Å": {"0": [["Se", 0.78, -2.01, 1.83], ["Se", 0.79, 2.01, 1.83], ["Se", -2.56, 0.0, 1.23], ["Se", 2.35, 0.0, -1.63], ["Se", -0.99, -1.93, -1.87], ["Se", -0.99, 1.94, -1.87], ["As", 1.22, -1.95, -2.82], ["As", 1.22, 1.95, -2.81], ["As", -1.59, -1.85, 2.7], ["As", -1.59, 1.86, 2.7], ["As", -0.13, -3.8, 0.13], ["As", -0.13, 3.8, 0.13], ["Se", -2.47, -3.7, 1.06], ["Se", -2.47, 3.7, 1.07], ["Se", 2.29, -3.74, -1.4], ["Se", 2.29, 3.74, -1.4]], "-2, not settled": [["Se", -1.21, -1.91, -1.65], ["Se", -2.44, 0.0, 1.41], ["Se", 0.9, -1.96, 1.83], ["Se", -0.85, 1.98, -1.85], ["Se", 0.92, 1.99, 1.82], ["Se", 2.45, 0.07, -1.51], ["As", 1.43, 1.97, -2.72], ["As", -1.47, 1.93, 2.73], ["As", -1.42, -1.83, 2.84], ["As", -0.08, -3.73, 0.11], ["As", 1.44, -1.93, -3.03], ["As", -0.02, 3.87, 0.26], ["As", -1.99, 0.0, -3.77], ["Se", -2.33, 3.65, 1.14], ["Se", -2.37, -3.69, 1.23], ["Se", 2.36, -3.7, -1.4]]}}}, "notes": {"on all the methods": ["Charges from +2 to −2 were calculated, in a supercell of 50 atoms whose images lie 9.5 Å apart. There, at one mean-value k-point, away from Γ, VASP relaxed 69 defect structures with PBEsol, and then, with r²SCAN+rVV10, the best at each charge that the defect held. A relaxation stops, often at its first step in the second functional, once it is predicted to gain under 4 meV more in the first or 8 meV in the second (16 after its first step), and that gain is counted. One that runs out of steps may have up to 50 meV left. The size correction (after Kumagai and Oba) uses a static permittivity of 13 to 101 by axis. Of the structures in PBEsol, 16 began from random distortions on the reported site, at charges of 0 and −2, and three of these came to no usable end. Where PBEsol left other forms near the best there, the lowest few were relaxed in r²SCAN+rVV10 too. That stage, with its finds carried to nearby charges, lowered the first supercell's own state by 0.19 eV at −2. Since the first supercell's size can decide between close structures, two more of them, at a charge of −2, were relaxed in r²SCAN+rVV10 in a larger one too. No clearly lower state came of that. Each of two sites of As had its own search through the charges. The numbers here are for the site As2, on which the defect costs least in r²SCAN+rVV10, to within 0.1 eV, in mid-gap.", "The 4f electrons of Gd are held in the core, so any band edge, level or trapping that they would bring is left out.", "The levels on the other site are only for information, and are from r²SCAN+rVV10's energies in the first supercell, counted from HSE06's valence-band top. On As1 it costs 0.03 eV more in mid-gap, and has no level in the gap.", "An electron that might trap itself beside it wasn't sought.", "This Gd has its usual valence at a charge of 0, so at −2 the last electrons may be trapped on the host's atoms beside it.", "Only the nearest neighbours are listed, so longer bonds may be left out.", "An element's sites are numbered in the order in which the structure lists them.", "Every value leaves out spin–orbit coupling, which in r²SCAN+rVV10 hardly changes the host's gap.", "The host was relaxed with its symmetry kept. On a coarser k-mesh that both codes took, VASP's gap with the supercell's PAW files differs from our DFT code's in HSE06 by −0.013 eV (−1.2%), and in DD-RSH-CAM by +0.009 eV (+0.9%).", "DD-RSH-CAM's share of exact exchange comes from the electronic permittivity in r²SCAN, and wasn't made self-consistent. Fitted to the screening in the random-phase approximation on r²SCAN's bands, its inverse range is 1.22 Å⁻¹.", "The search can still miss a lower structure. In 91 settled defects of a random sample, twelve further random starting structures at each charge that they held lowered the least energy at some Fermi level by over 0.1 eV in 11, in r²SCAN's first supercell. The median of those falls was 0.4 eV (17% of the gap), and the largest 1.9 eV. Counting unstable charges too, 27 of 424 states fell by over 0.1 eV. This record's values include no such further random structures.", "At a charge of −2, the stage with random starts replaced the search's earlier state, for a gain of under 0.5 eV. That earlier state may not have gone on to any larger supercell or hybrid, where it could be the lower. ", "To scale any error here, 0.1 eV is 9.4% of this crystal's gap in HSE06. The tests and other runs of ours that the methods' notes cite mostly used earlier builds of the programs."], "on r²SCAN+rVV10": ["Aligned by the mean electrostatic potential, HSE06's valence-band top lies 0.15 eV below r²SCAN+rVV10's, and its conduction-band bottom 0.17 eV above r²SCAN+rVV10's, whose gap is 0.74 eV with the supercell's settings. Unless it is said below, a deep level stays put while those edges move, so its depth changes by that edge's shift.", "With r²SCAN+rVV10, VASP also relaxed the states that are stable or nearly so in a larger supercell, of 100 atoms whose images lie 13.7 Å apart, and corrected them likewise. That changed their energies by +0.18 eV at 0 and +0.21 eV at −2. In that cell they and the perfect crystal were last relaxed with four k-points in place of one, which by itself changed their energies by up to 0.06 eV. The results include those changes, while the structures are the first cell's. Any other charge takes the change of the nearest one that was repeated. Counting from the valence-band top, the first cell alone gave (0/−2) unsettled at 0.91 eV. A still larger cell might move the formation energy by up to as much again, either way.", "No positive state was found to be stable in the gap (though the crossing (+2/0) lies only 0.29 eV inside the valence band).", "At a charge of 0, it has 6 Se at 2.83 to 2.87 Å, where As had 6 Se at 2.53 to 2.85 Å. At a charge of −2, it has 6 Se at 2.79 to 2.88 Å, where As had 6 Se at 2.53 to 2.85 Å, and one As atom has moved 0.8 Å towards the defect's site.", "At a charge of +2 it or the atoms near it can rearrange, but the best such structure that was found misses being stable by 0.59 eV where it comes nearest: it has 6 Se at 2.76 to 2.87 Å, where As had 6 Se at 2.53 to 2.85 Å, and lies 0.5 Å off the site, and 2 Se atoms have moved 0.7 Å off their sites, and two Se have formed a bond of 2.44 Å.", "These further numbers aren't settled. With a calculated band mass of 0.57 free-electron masses, a hydrogen-like model would bind the hole at a charge of −1 by roughly 0.014 eV.", "At a charge of −2, but for the move of the conduction-band bottom to HSE06's, electrons are bound hardly more deeply than in the perfect crystal, if at all, and may lie on the host. So that charge isn't counted. Whether a charge more negative than 0 is stable isn't known, since that turns on an energy that this method can't give.", "These numbers aren't settled, and are only for information. With the Fermi level at the valence-band top, the formation energy came out at −2.81 eV at a charge of −2. Counted from the valence-band top, the runs put the level (0/−2) at 0.92 eV.", "The formation energies count from the elements at 0 K, and not from a real growth, since a compound that limits that is held out so that predictions can be checked on it. So they don't tell how readily the defect forms, and may be below zero."], "on HSE06": ["Our DFT code then relaxed the perfect cell and three of the defect's structures in HSE06, on the same lattice but without dispersion forces. The perfect cell's atoms moved by up to 0.03 Å, which gained 0.09 eV, and the defect's structures were given the same moves beforehand. The valence-band top and the gap of 1.02 eV are HSE06's by our DFT code for the crystal's own cell, whose atoms were relaxed likewise, but on a k-mesh and with its symmetry kept. That narrowed the gap by 0.04 eV.", "The study in r²SCAN has these doubts. At a charge of −2, but for the move of the conduction-band bottom to HSE06's, electrons are bound hardly more deeply than in the perfect crystal, if at all, and may lie on the host. So that charge isn't counted. Whether a charge more negative than 0 is stable isn't known, since that turns on an energy that this method can't give. The hybrid started only from its structures, so a level beside a charge of −2 isn't settled here either.", "At each structure's end our DFT code searched for a lower electronic state, with the net spin free. The atoms were held in that search, so it can miss a state that is lower only once they have moved. For the states that count it found none more than 0.03 eV lower.", "With r²SCAN+rVV10, VASP also relaxed the states that are stable or nearly so in a larger supercell, of 100 atoms whose images lie 13.7 Å apart, and corrected them likewise. That changed their energies by +0.18 eV at 0 and +0.21 eV at −2. In that cell they and the perfect crystal were last relaxed with four k-points in place of one, which by itself changed their energies by up to 0.06 eV. HSE06 wasn't run in that cell, and its energies at those charges are given the same changes. Any other charge takes the change of the nearest one that was repeated.", "As the Fermi level rises through the gap, the defect's charge seems to go from 0 to −2. (0/−2) isn't settled: at a charge of −1, its hole might trap itself in so polar a crystal, and no distortion that would trap it was calculated. Whatever that state's energy, the charges 0 and −2 cross 0.95 eV above the valence-band top and 0.07 eV below the conduction-band bottom. The charge of 0 may not be stable at all, since the state at a charge of −1 may lie lower. No positive state was found to be stable in the gap (though the crossing (+2/0) lies only 0.18 eV inside the valence band).", "Counting from the valence-band top, the study from r²SCAN+rVV10's energies, in HSE06's gap of 1.06 eV on r²SCAN's structure, has (0/−2) unsettled at 0.92 eV. Not all of that study's levels are settled.", "At a charge of 0, it has 6 Se at 2.85 Å, where As had 6 Se at 2.51 to 2.85 Å. At a charge of −2, it has 6 Se at 2.83 to 2.86 Å, where As had 6 Se at 2.51 to 2.85 Å, and lies 0.3 Å off the site, and one As atom has moved 0.9 Å towards the defect's site.", "At a charge of +2 it can rearrange, but the best such structure that was found misses being stable by 0.36 eV where it comes nearest: it has 6 Se at 2.77 to 2.89 Å, where As had 6 Se at 2.51 to 2.85 Å, and lies 0.5 Å off the site, and 2 Se atoms have moved 0.7 Å off their sites, and two Se have formed a bond of 2.41 Å.", "The defect's own relaxation in HSE06 gained 0.05 eV at +2, 0.02 eV at 0 and 0.09 eV at −2."], "on DD-RSH-CAM": ["Our DFT code then relaxed the perfect cell and three of the defect's structures in DD-RSH-CAM, on the same lattice but without dispersion forces. The perfect cell's atoms moved by up to 0.02 Å, which gained 0.05 eV, and the defect's structures were given the same moves beforehand. The valence-band top and the gap of 0.94 eV are DD-RSH-CAM's by our DFT code for the crystal's own cell, whose atoms were relaxed likewise, but on a k-mesh and with its symmetry kept. That narrowed the gap by 0.02 eV. DD-RSH-CAM's share of exact exchange falls from 100% at short range to 6% at long range, which is the inverse of the crystal's electronic permittivity, and is half way between at 0.4 Å.", "The study in r²SCAN has these doubts. At a charge of −2, but for the move of the conduction-band bottom to HSE06's, electrons are bound hardly more deeply than in the perfect crystal, if at all, and may lie on the host. So that charge isn't counted. Whether a charge more negative than 0 is stable isn't known, since that turns on an energy that this method can't give. The hybrid started only from its structures, so a level beside a charge of −2 isn't settled here either.", "At each structure's end our DFT code searched for a lower electronic state, with the net spin free. The atoms were held in that search, so it can miss a state that is lower only once they have moved. For the states that count it found none more than 0.03 eV lower.", "With r²SCAN+rVV10, VASP also relaxed the states that are stable or nearly so in a larger supercell, of 100 atoms whose images lie 13.7 Å apart, and corrected them likewise. That changed their energies by +0.18 eV at 0 and +0.21 eV at −2. In that cell they and the perfect crystal were last relaxed with four k-points in place of one, which by itself changed their energies by up to 0.06 eV. DD-RSH-CAM wasn't run in that cell, and its energies at those charges are given the same changes. Any other charge takes the change of the nearest one that was repeated.", "As the Fermi level rises through the gap, the defect's charge seems to go from 0 to −2. (0/−2) isn't settled: at a charge of −1, its hole might trap itself in so polar a crystal, and no distortion that would trap it was calculated. Whatever that state's energy, the charges 0 and −2 cross 0.92 eV above the valence-band top and 0.02 eV below the conduction-band bottom. The charge of 0 may not be stable at all, since the state at a charge of −1 may lie lower. No positive state was found to be stable in the gap (though the crossing (+2/0) lies only 0.26 eV inside the valence band).", "Counting from the valence-band top, the study from r²SCAN+rVV10's energies, in HSE06's gap of 1.1 eV, has (0/−2) unsettled at 0.92 eV. Not all of that study's levels are settled.", "At a charge of 0, it has 6 Se at 2.83 to 2.87 Å, where As had 6 Se at 2.52 to 2.84 Å. At a charge of −2, it has 6 Se at 2.82 to 2.87 Å, where As had 6 Se at 2.52 to 2.84 Å, and one As atom has moved 0.8 Å towards the defect's site.", "At a charge of +2 it can rearrange, but the best such structure that was found misses being stable by 0.51 eV where it comes nearest: it has 6 Se at 2.77 to 2.89 Å, where As had 6 Se at 2.52 to 2.84 Å, and lies 0.5 Å off the site, and 2 Se atoms have moved 0.7 Å off their sites, and two Se have formed a bond of 2.41 Å.", "The defect's own relaxation in DD-RSH-CAM gained 0.04 eV at +2, 0.02 eV at 0 and 0.03 eV at −2."]}, "run_times": ["HSE06 single point, with a search for lower states, in our DFT code (50 atoms): 666 s on 8 vCPUs (Intel Xeon).", "HSE06 relaxation, with a search for lower states, in our DFT code, 5 runs (50 atoms): 859 to 1,242 s each on 8 vCPUs (Intel Xeon).", "HSE06 band edges of the host in our DFT code, 2 runs (10 atoms): 105 to 173 s each on 16 vCPUs (Intel Xeon).", "HSE06 relaxation of the host's own cell in our DFT code (10 atoms): 69 s on 8 vCPUs (AMD EPYC).", "DD-RSH-CAM single point, with a search for lower states, in our DFT code (50 atoms): 360 s on 8 vCPUs (AMD EPYC).", "DD-RSH-CAM relaxation, with a search for lower states, in our DFT code, 4 runs (50 atoms): 497 to 759 s each on 8 vCPUs (AMD EPYC, Intel Xeon).", "DD-RSH-CAM band edges of the host in our DFT code, 2 runs (10 atoms): 122 to 195 s each on 16 vCPUs (Intel Xeon).", "DD-RSH-CAM relaxation of the host's own cell in our DFT code (10 atoms): 66 s on 8 vCPUs (AMD EPYC).", "HSE06 single point of a reference in our DFT code, 2 runs (2 atoms): 19 to 49 s each on 8 vCPUs (AMD EPYC, Intel Xeon).", "r²SCAN+rVV10 single point, with a search for lower states, in our DFT code, 3 runs (50 atoms): 52 to 58 s each on 8 vCPUs (AMD EPYC, Intel Xeon).", "r²SCAN+rVV10 single point of a reference in our DFT code, 2 runs (2 atoms): 6 to 17 s each on 8 vCPUs (AMD EPYC, Intel Xeon)."]}